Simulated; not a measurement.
{"formula": "LaIrIn", "space_group": "Pnma", "property": "orbital make-up of the electronic states", "method": {"name": "r²SCAN, with Löwdin's projections of the states", "program": "our DFT code", "known_error": "In our tests on 61 crystals, our DFT code and VASP agreed within 0.05 eV on a centre and 1 point on a share nine times in ten, but another choice of orbitals often changes a share by 10 to 60% of itself, and typically moves a centre by 0.1 eV, or by 0.3 for an early metal's d and 0.7 for a metal's p."}, "notes": ["Our DFT code projects the states on free atoms' orbitals, made orthogonal by Löwdin's method, and our own script averages over energy, so counts and shares are approximate.", "A shell's centre is the mean energy of the middle 80% of its filled states, over all its element's atoms, and its marks are the means around their 10% and 90% points. Its count includes its share of the bonds, so a formally empty shell has one too.", "Energies are from the Fermi level, and states are counted down to −12 eV, or −17 for La 5d, In 5s and In 5p. A shell may have gaps between its marks, so its centre is a mean and needn't be a level. Weight in a distant band can pull a mark far out, and the centre too.", "Densities of states are of both spins, and are converged to about 5%, except beside narrow peaks and in dips. Those at the Fermi level are averaged over about 0.1 eV, so beside a steep edge they take in its tail.", "The rest of the states lies in shells that aren't named, such as most elements' outer s, or in no orbital, as between the atoms. Most metals' empty p shells aren't projected on, so their neighbours' counts and shares take in part of that weight.", "The d shell of La is wide enough to take in part of the neighbours' states, so its weight in the filled states and at the Fermi level can be too high.", "The f shell of La is empty in the free atom, so its count is mixed in from other states, and its weight in the filled states and at the Fermi level depends much on the projection.", "These states are calculated without spin–orbit coupling, which would split In 5p and Ir 5d."], "values": {"filled_shells": {"La 5d": {"electrons_per_atom": 2.2, "centre_eV": -2.51, "lower_mark_eV": -5.6, "upper_mark_eV": -0.4}, "La 4f": {"electrons_per_atom": 0.2, "centre_eV": -1.7, "lower_mark_eV": -3.3, "upper_mark_eV": -0.3}, "Ir 5d": {"electrons_per_atom": 8.1, "centre_eV": -2.23, "lower_mark_eV": -3.4, "upper_mark_eV": -1.3}, "In 5s": {"electrons_per_atom": 1.1, "centre_eV": -5.92, "lower_mark_eV": -7.7, "upper_mark_eV": -1.8}, "In 5p": {"electrons_per_atom": 2.0, "centre_eV": -2.86, "lower_mark_eV": -6.3, "upper_mark_eV": -0.4}}, "states_at_the_fermi_level_per_eV_per_atom": 0.59, "mean_states_per_eV_per_atom_in_ranges_from_the_fermi_level": {"−1.5 to 0 eV": 0.56, "−0.3 to 0 eV": 0.63, "0 to 0.3 eV": 0.57, "0 to 1.5 eV": 0.59}, "shares_at_the_fermi_level_percent": {"La 5d": 35, "In 5p": 28, "Ir 5d": 20, "La 4f": 4, "In 5s": 3, "the rest": 10}, "states_at_the_fermi_level_per_eV_per_atom_of_its_element": {"La 5d": 0.62, "La 4f": 0.076, "Ir 5d": 0.36, "In 5s": 0.05, "In 5p": 0.5}}, "structure": {"cell": {"a": 7.317, "b": 4.422, "c": 8.59}, "sites": [["La", "4c", 0.039, 0.25, 0.1779], ["Ir", "4c", 0.2549, 0.25, 0.8746], ["In", "4c", 0.1378, 0.25, 0.5614]], "relaxed_in": "r²SCAN", "starting_structure": "a calculated one from the Alexandria database"}, "ground_state": {"method": "r²SCAN", "program": "our DFT code", "energy_above_hull_meV_per_atom": 0, "magnetic_order": "none"}, "notes_on_the_results": {"notes": ["Within 1.5 eV of the Fermi level the density of states, per eV and atom and averaged over about 0.1 eV, is highest (0.82) at +1.25 eV. Within 1.5 eV of the Fermi level it is lowest (0.39) at +0.40 eV."]}, "run_times": {"this_property": ["Our DFT code, r²SCAN single point with density of states (12 atoms, 160 k-points, 1,080-point k-mesh for the density of states): 37 s on 16 vCPUs (AMD EPYC)."]}}